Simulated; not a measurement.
{"formula": "V2O(PO4)", "space_group": "I4_1/amd", "property": "surface energy and work function", "of": {"face": "(1 1 0)", "termination": "half a plane of OP, with V2O4 at 0.95 Å beneath it as cut"}, "method": {"name": "r²SCAN on a slab", "program": "dft", "known_error": "In our r²SCAN tests on four faces of Fe and Ni, work functions were 0.25 to 1.0 eV too low, and Fe's mean surface energy matched measurement; other magnets' are untested."}, "notes": ["The slab was started in the crystal's magnetic order, and no other was tried at the face.", "The surface stress is rough: in our test on one face of a metal, it went from 0.8 to 1.9 N/m with the mesh and the thickness.", "The moments are sizes, for each element's outermost atoms, however deep those lie. Each is within a sphere whose radius is about 0.4 of its atom's shortest bond, so a change in that bond at the face changes the value by that alone.", "The cut leaves half of one plane on each side, and a face that ends in a whole plane can have very different values.", "The cut breaks 12.7 V–O (2.05 to 2.07 Å) and 4.2 P–O (1.53 Å) bonds per nm², for the two new faces together.", "The slab's atoms weren't shaken in DFT, so any distortion that orders the orbitals at the face may have been missed. In our tests with a U on six faces whose ions have a choice of orbitals, shaking lowered two surface energies, by 12 and 23%.", "The slab is bare and stoichiometric. A learned potential (PET-OMat) chose its cut and starting positions, from which r²SCAN relaxed it. A reconstruction may have been missed, and no other thickness was tried.", "The remaining notes are on the crystal's structure and ground state.", "Without a U, r²SCAN can turn an insulating oxide or halide with moments into a metal.", "r²SCAN can give a metal moments that are too large, or that the real one lacks, and can choose the wrong order."], "caution": "Some of these results are doubtful; see the notes after them.", "structure": {"origin_choice": 2, "cell": {"a": 5.391, "c": 12.352}, "sites": [["V", "8c", 0, 0, 0], ["P", "4b", 0, 0.25, 0.375], ["O", "4a", 0, 0.75, 0.125], ["O", "16h", 0, 0.0114, 0.3074]], "relaxed_in": "r²SCAN", "starting_structure": "a calculated one from the Materials Project", "slab": {"atoms": 96, "thickness_A": 11.4, "surface_cell": {"a": 7.62, "b": 12.35, "gamma": 90.0}}}, "values": {"surface_energy_J_per_m2": 1.53, "work_function_eV": 4.06, "tensile_surface_stress_averaged_over_directions_N_per_m": 0.2, "outer_atoms_move_out_from_slab_middle_A": {"P": -0.05, "O": -0.17}, "moment_within_spheres_of_topmost_atoms_μB": {"V": 1.5}, "their_moment_within_spheres_in_the_crystal_μB": {"V": 1.91}}, "ground_state": {"method": "r²SCAN", "program": "dft", "energy_above_hull_meV_per_atom": 0, "magnetic_order": "ferromagnetic"}, "notes_on_the_results": {"notes": ["In r²SCAN+U (U = 1 eV on V) the crystal is a metal. Here it's relaxed and cut without the U, which our slabs keep only for closed shells, or for magnets with a clear gap. The slab's d or f electrons may still have settled in other orbitals than the crystal's, which isn't checked directly.", "Another cut of this face gives 1.6 J/m², as the mean of its two sides.", "Another cut of this face gives 1.69 J/m²."]}, "run_times": {"this_property": ["The learned potential PET-OMat, first guess at the structure, which DFT may not use (16 atoms): 13 s on 4 vCPUs (AMD EPYC).", "The learned potential PET-OMat, screening and relaxations of candidate slabs, 3 runs (at most 96 atoms): from 3.3 min (1 face) to 11 min (12 faces) on 16 vCPUs (AMD EPYC), summing to 20 min.", "r²SCAN relaxation in a fixed cell, 7 runs (spin-polarised, cell with vacuum): from 2.6 min (48 atoms, 25 k-points, 10 steps) to 19 min (96 atoms, 20 k-points, 12 steps) on 16 vCPUs (AMD EPYC), summing to 48 min.", "r²SCAN single point, 12 runs (spin-polarised): from 46 s (16 atoms, 1,088 k-points) to 9.2 min (96 atoms, 55 k-points, cell with vacuum) on 16 vCPUs (AMD EPYC), summing to 40 min.", "r²SCAN single point (96 atoms, 48 k-points, spin-polarised, cell with vacuum): 7.4 min on 32 vCPUs (AMD EPYC).", "Together these used 33 vCPU-hours.", "These runs were for 7 cuts of its faces together."]}}